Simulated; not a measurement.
{"series": "β-Hydride elimination from X in AlX3, in the gas", "what_changes": "the ligand X", "about": "These values are gathered from the members' own records, and the series may have further members that aren't given here. A pair of members is compared in the methods that have both. The methods disagree on it if two put it in opposite orders, each by more than any stated margin, and it's otherwise too close to tell if one is within that margin. Signs are counted likewise. A percentage is null where the mean size is within the margin. Agreement between methods doesn't show that they're right.", "quantities": [{"quantity": "the reaction's enthalpy at 298 K, in kJ/mol", "methods_and_checks": ["Single points, in Gaussian bases, on PBE0-D3(BJ) structures, with shared vibrational and spin–orbit terms. CCSD(T) is in a triple-zeta basis, with MP2's correction to quadruple zeta. A member may never have been made. The check that follows covers only the members that are marked as within it. On 16 measured enthalpies of reductive elimination (of H2, CH4, SiH4 or a halogen, mostly from groups 13 and 14), ωB97M-V is off by a mean of 11 kJ/mol (3.7%), and passes the marks that were set beforehand."], "members": [{"member": "AlEt3 (X = Et)", "ωB97M-V": 120.7, "PBE0-D3(BJ)": 134.1, "r²SCAN-D4": 126.9, "ωB97M(2)": 120.1, "CCSD(T)": 115.3}, {"member": "Al(nPr)3 (X = nPr, propyl)", "ωB97M-V": 114.2, "PBE0-D3(BJ)": 124.3, "r²SCAN-D4": 116.4, "ωB97M(2)": 112.7, "CCSD(T)": 108.8}, {"member": "Al(iPr)3 (X = iPr, isopropyl)", "ωB97M-V": 100.8, "PBE0-D3(BJ)": 111.8, "r²SCAN-D4": 103.0, "ωB97M(2)": 100.3, "CCSD(T)": 97.2}, {"member": "Al(iBu)3 (X = iBu, isobutyl)", "ωB97M-V": 107.8, "PBE0-D3(BJ)": 115.3, "r²SCAN-D4": 107.5, "ωB97M(2)": 106.5, "CCSD(T)": 103.5}, {"member": "Al(tBu)3 (X = tBu, tert-butyl)", "ωB97M-V": 81.8, "PBE0-D3(BJ)": 89.3, "r²SCAN-D4": 79.9, "ωB97M(2)": 81.4, "CCSD(T)": 80.3}, {"member": "Al(vinyl)3 (X = vinyl, vinyl)", "ωB97M-V": 181.6, "PBE0-D3(BJ)": 201.1, "r²SCAN-D4": 193.5, "ωB97M(2)": 176.6, "CCSD(T)": 175.9}, {"member": "Al(NHMe)3 (X = NHMe, methylamido)", "ωB97M-V": 177.4, "PBE0-D3(BJ)": 188.0, "r²SCAN-D4": 184.7, "ωB97M(2)": 175.8, "CCSD(T)": 174.3}, {"member": "Al(NMe2)3 (X = NMe2, dimethylamido)", "ωB97M-V": 168.2, "PBE0-D3(BJ)": 175.9, "r²SCAN-D4": 172.1, "ωB97M(2)": 166.0, "CCSD(T)": 164.9}, {"member": "Al(NEtMe)3 (X = NEtMe, ethylmethylamido)", "ωB97M-V": 144.3, "PBE0-D3(BJ)": 149.5, "r²SCAN-D4": 144.4, "ωB97M(2)": 142.2, "CCSD(T)": 143.3}, {"member": "Al(NEt2)3 (X = NEt2, diethylamido)", "ωB97M-V": 148.2, "PBE0-D3(BJ)": 152.3, "r²SCAN-D4": 147.5, "ωB97M(2)": 142.7, "CCSD(T)": 142.2}, {"member": "Al(NiPr2)3 (X = NiPr2, diisopropylamido)", "ωB97M-V": 131.6, "PBE0-D3(BJ)": 130.2, "r²SCAN-D4": 122.1, "ωB97M(2)": 125.4}, {"member": "Al(OMe)3 (X = OMe, methoxo)", "ωB97M-V": 207.8, "PBE0-D3(BJ)": 214.5, "r²SCAN-D4": 216.5, "ωB97M(2)": 204.5, "CCSD(T)": 208.5}, {"member": "Al(OEt)3 (X = OEt, ethoxo)", "ωB97M-V": 184.6, "PBE0-D3(BJ)": 188.5, "r²SCAN-D4": 189.6, "ωB97M(2)": 182.0, "CCSD(T)": 187.5}, {"member": "Al(OiPr)3 (X = OiPr, isopropoxo)", "ωB97M-V": 176.1, "PBE0-D3(BJ)": 177.8, "r²SCAN-D4": 179.0, "ωB97M(2)": 173.3, "CCSD(T)": 179.7}], "agreement": {"margin": 4.0, "all methods": {"on_each_member's_sign": {"agree": 14, "disagree": 0}, "on_each_pair's_order": {"agree": 82, "disagree": 3, "too_close_to_tell": 6}}, "PBE0-D3(BJ) against ωB97M-V": {"on_each_member's_sign": {"agree": 14, "disagree": 0}, "on_each_pair's_order": {"agree": 84, "disagree": 0, "too_close_to_tell": 7}, "mean_difference": 7.68, "mean_absolute_difference_as_percent_of_the_mean_size": 5.4, "mean_absolute_difference_in_changes_between_members_as_percent_of_their_mean_size": 13.2}, "r²SCAN-D4 against ωB97M-V": {"on_each_member's_sign": {"agree": 14, "disagree": 0}, "on_each_pair's_order": {"agree": 87, "disagree": 1, "too_close_to_tell": 3}, "mean_difference": 2.71, "mean_absolute_difference_as_percent_of_the_mean_size": 3.1, "mean_absolute_difference_in_changes_between_members_as_percent_of_their_mean_size": 13.4}, "ωB97M(2) against ωB97M-V": {"on_each_member's_sign": {"agree": 14, "disagree": 0}, "on_each_pair's_order": {"agree": 86, "disagree": 0, "too_close_to_tell": 5}, "mean_difference": -2.54, "mean_absolute_difference_as_percent_of_the_mean_size": 1.7, "mean_absolute_difference_in_changes_between_members_as_percent_of_their_mean_size": 4.8}, "CCSD(T) against ωB97M-V": {"on_each_member's_sign": {"agree": 13, "disagree": 0}, "on_each_pair's_order": {"agree": 73, "disagree": 0, "too_close_to_tell": 5}, "mean_difference": -2.47, "mean_absolute_difference_as_percent_of_the_mean_size": 2.4, "mean_absolute_difference_in_changes_between_members_as_percent_of_their_mean_size": 8.0}}}, {"quantity": "the saddle point's enthalpy over the separate reactants at 298 K, in kJ/mol", "methods_and_checks": ["Single points, in Gaussian bases, on PBE0-D3(BJ) structures, with shared vibrational and spin–orbit terms. CCSD(T) is in a triple-zeta basis, with MP2's correction to quadruple zeta. A member may never have been made. The check that follows covers only the members that are marked as within it. A check on 9 measured activation energies (of β-hydride elimination from alkyls of B, Al and Ga, and of the decay of SiH4, Si2H6 and GeH4) missed its marks, as only 5 gave a saddle in PBE0. With ωB97M-V added for such saddles, 9 of the same cases give one, and ωB97M-V is off by a mean of 10 kJ/mol (6.3%), and most on Si2H6, whose saddle lies under its products. Its changes between like molecules are 83% off, and too few are clear for a verdict."], "members": [{"member": "AlEt3 (X = Et)", "note": "It's within the check.", "ωB97M-V": 123.7, "PBE0-D3(BJ)": 117.5, "r²SCAN-D4": 105.6, "ωB97M(2)": 128.3, "CCSD(T)": 125.9}, {"member": "Al(nPr)3 (X = nPr, propyl)", "note": "It's within the check.", "ωB97M-V": 118.3, "PBE0-D3(BJ)": 110.8, "r²SCAN-D4": 97.9, "ωB97M(2)": 120.8, "CCSD(T)": 119.5}, {"member": "Al(iPr)3 (X = iPr, isopropyl)", "note": "It's within the check.", "ωB97M-V": 115.8, "PBE0-D3(BJ)": 108.1, "r²SCAN-D4": 95.8, "ωB97M(2)": 120.3, "CCSD(T)": 118.2}, {"member": "Al(iBu)3 (X = iBu, isobutyl)", "note": "It's within the check. In enthalpy the saddle lies below the separate products, so parting those takes more than this barrier.", "ωB97M-V": 106.8, "PBE0-D3(BJ)": 99.1, "r²SCAN-D4": 86.5, "ωB97M(2)": 109.7, "CCSD(T)": 109.7}, {"member": "Al(tBu)3 (X = tBu, tert-butyl)", "note": "It's within the check.", "ωB97M-V": 126.2, "PBE0-D3(BJ)": 117.2, "r²SCAN-D4": 104.9, "ωB97M(2)": 130.5, "CCSD(T)": 128.0}, {"member": "Al(vinyl)3 (X = vinyl, vinyl)", "ωB97M-V": 197.9, "PBE0-D3(BJ)": 197.1, "r²SCAN-D4": 185.6, "ωB97M(2)": 201.7, "CCSD(T)": 201.0}, {"member": "Al(NHMe)3 (X = NHMe, methylamido)", "ωB97M-V": 189.5, "PBE0-D3(BJ)": 185.0, "r²SCAN-D4": 175.0, "ωB97M(2)": 193.2, "CCSD(T)": 193.3}, {"member": "Al(NMe2)3 (X = NMe2, dimethylamido)", "ωB97M-V": 181.4, "PBE0-D3(BJ)": 174.6, "r²SCAN-D4": 165.7, "ωB97M(2)": 185.0, "CCSD(T)": 184.5}, {"member": "Al(NEtMe)3 (X = NEtMe, ethylmethylamido)", "ωB97M-V": 153.5, "PBE0-D3(BJ)": 146.5, "r²SCAN-D4": 136.3, "ωB97M(2)": 160.2, "CCSD(T)": 162.8}, {"member": "Al(NEt2)3 (X = NEt2, diethylamido)", "ωB97M-V": 153.8, "PBE0-D3(BJ)": 147.6, "r²SCAN-D4": 137.9, "ωB97M(2)": 158.1, "CCSD(T)": 158.5}, {"member": "Al(NiPr2)3 (X = NiPr2, diisopropylamido)", "ωB97M-V": 137.7, "PBE0-D3(BJ)": 133.1, "r²SCAN-D4": 120.3, "ωB97M(2)": 140.0}, {"member": "Al(OMe)3 (X = OMe, methoxo)", "note": "In enthalpy the saddle lies below the separate products, so parting those takes more than this barrier.", "ωB97M-V": 196.0, "PBE0-D3(BJ)": 195.7, "r²SCAN-D4": 188.3, "ωB97M(2)": 197.6, "CCSD(T)": 200.9}, {"member": "Al(OEt)3 (X = OEt, ethoxo)", "note": "In enthalpy the saddle lies below the separate products, so parting those takes more than this barrier.", "ωB97M-V": 162.3, "PBE0-D3(BJ)": 158.8, "r²SCAN-D4": 149.6, "ωB97M(2)": 165.7, "CCSD(T)": 170.0}, {"member": "Al(OiPr)3 (X = OiPr, isopropoxo)", "note": "In enthalpy the saddle lies below the separate products, so parting those takes more than this barrier.", "ωB97M-V": 143.6, "PBE0-D3(BJ)": 139.2, "r²SCAN-D4": 129.9, "ωB97M(2)": 147.6, "CCSD(T)": 152.3}], "agreement": {"margin": 4.0, "all methods": {"on_each_member's_sign": {"agree": 14, "disagree": 0}, "on_each_pair's_order": {"agree": 87, "disagree": 0, "too_close_to_tell": 4}}, "PBE0-D3(BJ) against ωB97M-V": {"on_each_member's_sign": {"agree": 14, "disagree": 0}, "on_each_pair's_order": {"agree": 87, "disagree": 0, "too_close_to_tell": 4}, "mean_difference": -5.44, "mean_absolute_difference_as_percent_of_the_mean_size": 3.6, "mean_absolute_difference_in_changes_between_members_as_percent_of_their_mean_size": 8.0}, "r²SCAN-D4 against ωB97M-V": {"on_each_member's_sign": {"agree": 14, "disagree": 0}, "on_each_pair's_order": {"agree": 87, "disagree": 0, "too_close_to_tell": 4}, "mean_difference": -16.2, "mean_absolute_difference_as_percent_of_the_mean_size": 10.8, "mean_absolute_difference_in_changes_between_members_as_percent_of_their_mean_size": 12.0}, "ωB97M(2) against ωB97M-V": {"on_each_member's_sign": {"agree": 14, "disagree": 0}, "on_each_pair's_order": {"agree": 87, "disagree": 0, "too_close_to_tell": 4}, "mean_difference": 3.73, "mean_absolute_difference_as_percent_of_the_mean_size": 2.5, "mean_absolute_difference_in_changes_between_members_as_percent_of_their_mean_size": 3.7}, "CCSD(T) against ωB97M-V": {"on_each_member's_sign": {"agree": 13, "disagree": 0}, "on_each_pair's_order": {"agree": 74, "disagree": 0, "too_close_to_tell": 4}, "mean_difference": 4.29, "mean_absolute_difference_as_percent_of_the_mean_size": 2.8, "mean_absolute_difference_in_changes_between_members_as_percent_of_their_mean_size": 7.9}}}]}